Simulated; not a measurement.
{"title": "A matched pair for the selective deposition of Ru: Ru(tmm)(CO)₃, with SiMe(NMe₂)₃ as the inhibitor, on Cu(111) and on SiOCH", "precursor": "Ru(tmm)(CO)₃ [tricarbonyl(trimethylenemethane)ruthenium]", "inhibitor": "SiMe(NMe₂)₃ [tris(dimethylamino)(methyl)silane]", "series": ["Selective deposition: Ru(tmm)(CO)₃ [tricarbonyl(trimethylenemethane)ruthenium], after each inhibitor, on two surfaces. The first is bare Cu(111), and the second is methylated amorphous SiO₂ (a model of SiOCH), with 2.8 Si–CH₃ and 1.4 OH per nm²"], "method": "Plane-wave PAW DFT, on periodic slabs. Learned potentials quenched any glass and proposed the poses and paths, and r²SCAN+rVV10 refined the lowest, so it gives the structures, bond lengths and charges. The other functionals' energies are single points on those structures, with hybrids only where the slab has a gap. A lower pose or path may exist, and only a few sorts of first reaction were searched. On a layer those were up to three sorts at what is left of the surface, and one attack on the inhibitor.", "known_errors": "Such calculations failed our test of whether they predict a measured selectivity. A kinetic rule, which we fixed beforehand, turned their energies into a call of growth on one surface, on the other, or with no selectivity. It was right for 22 of 50 published cases (44%), where always saying “no selectivity” is right for 25. Of the 25 selective cases it got 6 and had 3 backwards, and it called 9 of the other 25 selective. Where all the functionals agreed it was right for 19 of 38. On 24 further cases it got 11, as does that same guess. This tests the slabs, the energies and that rule together, and says nothing of any one energy's accuracy. The simpler comparisons of rates that are given here weren't tested themselves, and neither they nor the methods' agreement should be read as a forecast of whether or where a film grows. Each surface is one small, ideal patch, which is taken to stay as it is. A rate is that of the most reactive site that was found, however scarce, so a face with few such sites can seem as reactive as one with many. Steps, grain boundaries, dirt, later reactions, the precursor's decomposition in the gas and the growth of nuclei are left out, so a ratio of first steps' rates isn't a film's selectivity. This method's transition states missed our check against measurements: r²SCAN+rVV10 put 18 of 19, mostly of small molecules on silicon and metals, lower against the gas than experiments do, and was off by 0.38 eV on average (76% of their mean size, or 3.7 decades in a rate at 250 °C), and rev-vdW-DF2 by 0.30 eV (59%). A second check judged r²SCAN+rVV10's mean errors by pass marks that we fixed beforehand. Its measurements are mostly of small molecules, and its desorptions mostly of weakly bound ones, near 200 K. The 55 free-energy barriers to desorption from metals were 22% off, mostly too high, which passes, but is no better than guessing one value for all (rev-vdW-DF2 was 30% off, mostly too low, and misses). Without Au and Ag r²SCAN+rVV10's error is 32%, which would miss. The 31 on bare oxides and graphite were 18% off, which passes (rev-vdW-DF2 was 29% off, and misses). The 20 prefactors of desorption were 1.5 decades off, mostly too high, which only just passes, but is no better than guessing one value for all. The 16 free-energy barriers to a first reaction on metals were 26% off, mostly too low, which misses (rev-vdW-DF2 was 26% off, mostly too low, and misses). The 14 free-energy barriers to a layer's decomposition on metals were 51% off, mostly too high, which misses, and is no better than guessing one value for all (rev-vdW-DF2 was 50% off, and misses). The worst was four times too high, in a perfect layer that left its fragments no free site, and 3 more layers gave no value. The 10 chances that a precursor reacts at a collision were 4.2 decades off, too high in 8, which misses, and is no better than guessing one value for all (rev-vdW-DF2 was 4.0 decades off, too high in 8, and misses). About half of those references are our estimates from the dose that saturates a face, whereas the calculation is for its best site. The 12 chances that H₂ or CH₄ reacts at a collision with a metal were 1.6 decades off, too high in 12, which passes (rev-vdW-DF2 was 1.0 decades off, too high in 10, and passes). The 43 full layers' densities were 27% off, which misses. On metals the outcome was right for 42 of 43 molecules that react on heating, and 18 of 27 that leave whole, which misses. Another 5 of its slowest cases hadn't ended. No rate was checked for a precursor of Mo, Ru or Hf, on a native oxide, or for any precursor on a layer. The SiOCH slab may not be in its lowest form. ", "definitions": "Energies are electronic ones, in eV, with no zero-point term. A binding energy, a top and a reaction energy count from the surface and the molecule apart, and are negative where they lie lower. A reaction's top is its highest saddle, or what stands in for one, and its products may lie higher still. Its barrier is that top above the whole molecule's bound state, as it's given. No barrier was searched between that state and the gas or a path's start, so the desorption barrier is taken as the binding's size. A reaction's values are those of the site where its path was followed, and its product may lie lower at another. A table of the fastest reaction's rates takes each method's own fastest at each temperature. But on a layer each reaction's way in from the gas was followed too, and gives the top where it's the harder step. A layer's loss counts from the intact layer, with any co-reactant apart. It's that of one of the better-held molecules, so a weaker one may go sooner, and the last ones later. A method that has no value for it is given r²SCAN+rVV10's in the fates. Those and the uptakes are a freshly dosed layer's, before any co-reactant. A star marks what is bound to the surface, and ·H a molecule or ligand that has taken up a hydrogen.", "rates": {"about": "Rates are by transition-state theory, from each named method's energies on r²SCAN+rVV10's structures, with a value for each temperature. The spread is the range of the methods' logarithms. rev-vdW-DF2 and optB88-vdW are close kin, so their agreement shows little. Gases are ideal, with their translation, rigid rotation, symmetry number and spin. Calculated vibrations are r²SCAN+rVV10's harmonic ones, of the whole molecule and of the surface's light atoms that it engages. A small imaginary one counts as real, and any under 50 cm⁻¹ is raised to that. Estimated vibrations come from a rule of ours, which turns a gas's rigid motions into soft vibrations and is fitted to calculated ones, so their prefactors are only typical ones. On 919 calculated states, most of them outside that fit, it misses the free energy's thermal part by 12% on average (about 13-fold in a rate at 280 °C), and by far more with bulky ligands, so it's shifted to match a like calculated state where there is one. For a bulky precursor that is bonded or reacting on an insulator's layer, that shift instead comes from fits of ours to how tightly its structure is held, made on about 4,000 calculated states. With each face left out in turn, they miss those states' thermal part by 5% on average (about threefold in a rate at 250 °C). They're less sure in the most crowded states, and at a top that is no saddle. Every site is taken to cover 0.2 nm², to match the calculated one, to ignore its neighbours and to trap each molecule that strikes it while it's empty. Desorption follows from that by detailed balance. “At once” marks a constant over kT/h, about 10¹³ s⁻¹, where this theory fails and no spread is given. A reaction's rate is how fast an unreacted site is converted for good, if that were its only reaction. A product can fall back until its by-product leaves, or until a further step uses it up, which is assumed to take a second. Only the time that a site spends unreacted is counted, unless a reaction's note says otherwise, so a rate can exceed that step's. A layer's group that leaves as a molecule counts as lost only once it's in the gas. An H atom that splits off an arriving molecule on a metal is assumed not to return. The rate includes the wait for a molecule, so it can't exceed the collisions, and methods that all reach that limit may still differ on the barrier. Tunnelling, other conformers and a weakly bound molecule's free gliding are left out, so the spread isn't the whole error. These are single steps on an ideal face, and not rates of growth.", "celsius": [150, 250, 350], "pressures_Pa": {"precursor": 10, "inhibitor": 100}}, "surfaces": {"Cu(111)": {"is": "bare Cu(111)", "work_function_eV": {"r²SCAN+rVV10": 4.93}}, "SiOCH": {"is": "methylated amorphous SiO₂ (a model of SiOCH), with 2.8 Si–CH₃ and 1.4 OH per nm²", "note": "This is one patch of 1.5 nm² of one glass, whose sites differ from each other and from other patches'. It has strained small rings, and hollows about 5 Å deep. Its methyls are all on top, where a real low-k film also has them inside, and often pores.", "slab's_band_edges_from_the_vacuum_eV": {"r²SCAN+rVV10": {"highest_filled": -7.73, "lowest_empty": -1.43}, "HSE06-D3(BJ)": {"highest_filled": -8.57, "lowest_empty": -1.24}}}}, "precursor_on_the_clean_surfaces": {"Cu(111)": {"cell": "0.88 nm², 64 atoms before the gas, 4×4 k-points and 540 eV", "doubts": ["Some of these results are doubtful; see the notes after them."], "whole_molecule": {"held_by": "3 bonds between its C and the face's Cu and 3 bonds between its Ru and the face's Cu", "shortest_distances_Å": {"its C to the face's Cu": 1.97, "its Ru to the face's Cu": 2.8}, "its_most_stretched_bond": "Ru–C, by 7%", "bader_charge_of_the_bound_molecule_e": -0.49, "binding_energy_eV": {"r²SCAN+rVV10": -0.74, "rev-vdW-DF2": -0.19, "optB88-vdW": -0.2, "spread": "0.55 eV (74%)"}, "vibrations": "calculated", "desorption": {"log10_prefactor_per_second_at_250_C": 18.4, "log10_rate_constant_per_second": {"r²SCAN+rVV10": [10.4, 11.9, 12.9], "rev-vdW-DF2": ["at once", "at once", "at once"], "optB88-vdW": ["at once", "at once", "at once"]}}}, "fastest_reaction_by_r²SCAN+rVV10_at_250_C": {"equation": "Ru(tmm)(CO)₃ → Ru(tmm)(CO)₂* + CO*", "doubts": ["Its top is the highest structure on the lowest way through all that DFT's search calculated, and may be no true saddle.", "Some of these results are doubtful; see the notes after them."], "sort": "scission of its Ru–CO bond", "lengths_at_its_top_Å": {"Ru–C, parting": 2.1}, "bader_charge_of_the_gas's_atoms_at_its_end_e": -0.65, "barrier_eV": {"r²SCAN+rVV10": 0.12, "rev-vdW-DF2": 0.14, "optB88-vdW": 0.16, "spread": "0.04 eV (33%)"}, "top_eV": {"r²SCAN+rVV10": -0.62, "rev-vdW-DF2": -0.05, "optB88-vdW": -0.04, "spread": "0.58 eV (94%)"}, "reaction_energy_eV": {"r²SCAN+rVV10": -1.67, "rev-vdW-DF2": -1.08, "optB88-vdW": -1.12, "spread": "0.59 eV (35%)"}, "vibrations": "calculated", "log10_prefactor_per_second_at_250_C": 13.4, "notes_on_the_results": {"doubts": ["An approximate top stands in for its transition state, so its rate is rough. By r²SCAN+rVV10 at 250 °C its product mostly falls back, so its rate rests on the assumed further step, and would be higher if that is quicker, as when its parts move apart on the metal or one of them desorbs."]}}, "other_reactions": [{"equation": "Ru(tmm)(CO)₃ → Ru(CO)₃* + tmm*", "doubts": ["Some of these results are doubtful; see the notes after them."], "r²SCAN+rVV10": {"top_eV": -0.54, "reaction_energy_eV": -1.66}, "notes_on_the_results": {"doubts": ["At 250 °C its product mostly falls back.", "One of its bonds parts where no saddle was located, so its saddle is that of another stage.", "Its saddle is very loose, or another motion's.", "On its path the molecule comes near its periodic image, so the values include that contact."]}}, {"equation": "Ru(tmm)(CO)₃ → C₇H₅O₃Ru* + H*, by C–H scission", "r²SCAN+rVV10": {"top_eV": -0.05, "reaction_energy_eV": -0.54}}], "notes_on_the_results": {"doubts": ["The lowest pose, at -1.38 eV in r²SCAN+rVV10, has one of the molecule's own bonds open. It isn't taken as the bound molecule, as a reaction's path opens such a bond on its way. That can be easy, and a molecule that settles in that pose is held more firmly, and may face higher barriers, than is given."]}}, "SiOCH": {"cell": "1.45 nm², 109 atoms before the gas, 1×1 k-points and 540 eV", "whole_molecule": {"held_by": "1 hydrogen bond between its O and the face's H", "shortest_distances_Å": {"its O to the face's H": 2.1}, "bader_charge_of_the_bound_molecule_e": 0.0, "binding_energy_eV": {"r²SCAN+rVV10": -0.62, "rev-vdW-DF2": -0.55, "optB88-vdW": -0.78, "HSE06-D3(BJ)": -0.7, "ωB97M-V": -0.64, "spread": "0.23 eV (37%)"}, "vibrations": "calculated", "desorption": {"log10_prefactor_per_second_at_250_C": 17.4, "log10_rate_constant_per_second": {"r²SCAN+rVV10": [11.4, 12.6, "at once"], "rev-vdW-DF2": [12.3, "at once", "at once"], "optB88-vdW": [9.5, 11.0, 12.0], "HSE06-D3(BJ)": [10.5, 11.8, 12.7], "ωB97M-V": [11.2, 12.4, "at once"], "spread": [2.8, null, null]}}}, "fastest_reaction_by_r²SCAN+rVV10_at_250_C": {"equation": "O–H* + Ru(tmm)(CO)₃ → O–Ru(CO)₃(tmm·H)*", "doubts": ["Some of these results are doubtful; see the notes after them."], "sort": "addition of the face's O–H to its tmm ligand and its Ru", "lengths_at_its_top_Å": {"O–H, parting": 0.99, "H–C, forming": 1.87, "Ru–O, forming": 2.7}, "bader_charge_of_the_gas's_atoms_at_its_end_e": 0.73, "barrier_eV": {"r²SCAN+rVV10": 1.07, "rev-vdW-DF2": 1.01, "optB88-vdW": 1.0, "HSE06-D3(BJ)": 1.14, "ωB97M-V": 1.27, "spread": "0.27 eV (25%)"}, "top_eV": {"r²SCAN+rVV10": 0.46, "rev-vdW-DF2": 0.47, "optB88-vdW": 0.22, "HSE06-D3(BJ)": 0.44, "ωB97M-V": 0.63, "spread": "0.41 eV (89%)"}, "reaction_energy_eV": {"r²SCAN+rVV10": -0.94, "rev-vdW-DF2": -0.77, "optB88-vdW": -1.09, "HSE06-D3(BJ)": -0.95, "ωB97M-V": -1.05, "spread": "0.32 eV (34%)"}, "vibrations": "calculated", "log10_prefactor_per_second_at_250_C": 13.0, "notes_on_the_results": {"doubts": ["By r²SCAN+rVV10 at 250 °C its product mostly falls back, so its rate rests on the assumed further step, and would be higher if that is quicker.", "Its saddle is very loose, or another motion's.", "Its reaction energy is that of a lower form of the product, to which no way was calculated."]}}, "other_reactions": [{"equation": "Ru(tmm)(CO)₃ → Ru(tmm)(CO)₂* + CO", "r²SCAN+rVV10": {"top_eV": 1.2, "reaction_energy_with_the_by_product_in_the_gas_eV": 1.17}}]}}, "inhibitor_on_the_clean_surfaces": {"Cu(111)": {"cell": "0.88 nm², 64 atoms before the gas, 4×4 k-points and 510 eV", "whole_molecule": {"held_by": "no bond or hydrogen bond, going by distances", "shortest_distances_Å": {"its N to the face's Cu": 2.34}, "its_most_stretched_bond": "Si–N, by 4%", "bader_charge_of_the_bound_molecule_e": 0.01, "binding_energy_eV": {"r²SCAN+rVV10": -1.0, "rev-vdW-DF2": -0.6, "optB88-vdW": -0.78, "spread": "0.40 eV (40%)"}, "vibrations": "calculated", "desorption": {"log10_prefactor_per_second_at_250_C": 20.3, "log10_rate_constant_per_second": {"r²SCAN+rVV10": [9.4, 11.5, 12.9], "rev-vdW-DF2": ["at once", "at once", "at once"], "optB88-vdW": [12.0, "at once", "at once"]}}}, "fastest_reaction_by_r²SCAN+rVV10_at_250_C": {"equation": "SiMe(NMe₂)₃ → C₇H₂₀N₃Si* + H*, by C–H scission", "doubts": ["Some of these results are doubtful; see the notes after them."], "sort": "scission of one of its C–H bonds", "lengths_at_its_top_Å": {"C–H, parting": 2.09}, "bader_charge_of_the_gas's_atoms_at_its_end_e": -0.32, "barrier_eV": {"r²SCAN+rVV10": 0.91, "rev-vdW-DF2": 0.74, "optB88-vdW": 0.79, "spread": "0.17 eV (19%)"}, "top_eV": {"r²SCAN+rVV10": -0.1, "rev-vdW-DF2": 0.14, "optB88-vdW": 0.01, "spread": "0.24 eV (240%)"}, "reaction_energy_eV": {"r²SCAN+rVV10": -0.56, "rev-vdW-DF2": -0.19, "optB88-vdW": -0.33, "spread": "0.37 eV (66%)"}, "vibrations": "calculated", "log10_prefactor_per_second_at_250_C": 14.6, "notes_on_the_results": {"doubts": ["By r²SCAN+rVV10 at 250 °C its H could return within a second, so its rate holds only if that H is carried off."]}}, "log10_rate_of_the_fastest_reaction_per_site_per_second": {"r²SCAN+rVV10": [1.3, 0.9, 0.7], "rev-vdW-DF2": [-1.5, -1.4, -1.2], "optB88-vdW": [0.1, -0.1, -0.2], "spread": [2.8, 2.3, 1.9]}, "other_reactions": [{"equation": "SiMe(NMe₂)₃ → SiMe(NMe₂)₂* + NMe₂*", "doubts": ["Some of these results are doubtful; see the notes after them."], "r²SCAN+rVV10": {"top_eV": 0.48, "reaction_energy_eV": -0.68}, "notes_on_the_results": {"doubts": ["At 250 °C its product mostly falls back.", "On its path the molecule comes near its periodic image, so the values include that contact.", "Its reaction energy is that of a lower form of the product, to which no way was calculated."]}}]}, "SiOCH": {"cell": "1.45 nm², 109 atoms before the gas, 1×1 k-points and 540 eV", "whole_molecule": {"held_by": "1 hydrogen bond between its N and the face's H", "shortest_distances_Å": {"its N to the face's H": 1.67}, "bader_charge_of_the_bound_molecule_e": 0.08, "binding_energy_eV": {"r²SCAN+rVV10": -0.9, "rev-vdW-DF2": -0.83, "optB88-vdW": -1.08, "HSE06-D3(BJ)": -0.95, "ωB97M-V": -0.9, "spread": "0.25 eV (28%)"}, "vibrations": "calculated", "desorption": {"log10_prefactor_per_second_at_250_C": 18.5, "log10_rate_constant_per_second": {"r²SCAN+rVV10": [8.9, 10.8, 12.0], "rev-vdW-DF2": [9.7, 11.4, 12.5], "optB88-vdW": [6.8, 9.0, 10.5], "HSE06-D3(BJ)": [8.4, 10.3, 11.6], "ωB97M-V": [9.0, 10.8, 12.0], "spread": [2.9, 2.4, 2.0]}}}, "fastest_reaction_by_r²SCAN+rVV10_at_250_C": {"equation": "O–H* + SiMe(NMe₂)₃ → O–SiMe(NMe₂)₂* + HNMe₂", "sort": "exchange of its NMe₂ with the face's O–H", "lengths_at_its_top_Å": {"O–H, parting": 1.74, "H–N, forming": 1.04, "Si–O, forming": 2.39}, "barrier_eV": {"r²SCAN+rVV10": 0.6, "rev-vdW-DF2": 0.57, "optB88-vdW": 0.53, "HSE06-D3(BJ)": 0.65, "ωB97M-V": 0.54, "spread": "0.12 eV (20%)"}, "top_eV": {"r²SCAN+rVV10": -0.3, "rev-vdW-DF2": -0.27, "optB88-vdW": -0.55, "HSE06-D3(BJ)": -0.3, "ωB97M-V": -0.36, "spread": "0.28 eV (93%)"}, "reaction_energy_with_the_by_product_in_the_gas_eV": {"r²SCAN+rVV10": -1.15, "rev-vdW-DF2": -1.06, "optB88-vdW": -1.28, "HSE06-D3(BJ)": -1.25, "ωB97M-V": -1.2, "spread": "0.22 eV (19%)"}, "desorption_barrier_of_the_by_product_eV": {"r²SCAN+rVV10": 0.38, "rev-vdW-DF2": 0.34, "optB88-vdW": 0.48, "HSE06-D3(BJ)": 0.38, "ωB97M-V": 0.41, "spread": "0.14 eV (37%)"}, "vibrations": "calculated", "log10_prefactor_per_second_at_250_C": 10.6}, "log10_rate_of_the_fastest_reaction_per_site_per_second": {"r²SCAN+rVV10": [-1.0, -1.4, -1.6], "rev-vdW-DF2": [-1.4, -1.7, -1.9], "optB88-vdW": [1.9, 1.0, 0.4], "HSE06-D3(BJ)": [-1.1, -1.4, -1.6], "ωB97M-V": [-0.3, -0.8, -1.1], "spread": [3.3, 2.7, 2.3]}}}, "inhibitor_layers": {"Cu(111)": {"form": "a layer of SiC₇H₂₀N₃ from SiMe(NMe₂)₃, held by C–Cu bonds (SiMe(NMe₂)₃ → SiC₇H₂₀N₃* + ½ H₂)", "molecules_in_the_cell": 3, "molecules_per_nm2": 2.0, "height_Å": 7.4, "bonds_to_the_face": {"C–Cu": {"for_each_molecule": 1.0, "mean_Å": 2.09}}, "share_of_the_face_hidden_from_above": 0.94, "widest_opening_from_above_Å": 1.5, "widest_opening_with_one_missing_Å": 6.4, "energy_of_adding_the_first_eV": {"r²SCAN+rVV10": -0.23, "rev-vdW-DF2": 0.24, "optB88-vdW": 0.15, "spread": "0.47 eV (204%)"}, "notes_on_the_results": {"doubts": ["By r²SCAN+rVV10 this form wouldn't be taken up in 100 s at 100 Pa and then stay for a second, between 100 and 300 °C, so the layer may not form.", "At 200 °C, with the inhibitor at 100 Pa and what it gives off at 0.1 Pa, this layer's free energy is about 1.2 eV a cell above that of the clean face, by r²SCAN+rVV10 and a lone molecule's thermal terms. So it would fill only with more of the inhibitor, or less of that gas."]}}, "SiOCH": {"form": "a layer of SiC₅H₁₅N₂ from SiMe(NMe₂)₃, held by Si–O bonds, in place of some of the face's H (SiMe(NMe₂)₃ + H* → SiC₅H₁₅N₂* + C₂H₇N)", "doubts": ["Some of these results are doubtful; see the notes after them."], "molecules_in_the_cell": 1, "molecules_per_nm2": 0.7, "height_Å": 3.9, "bonds_to_the_face": {"Si–O": {"for_each_molecule": 1.0, "mean_Å": 1.64}}, "share_of_the_face_hidden_from_above": 0.31, "widest_opening_from_above_Å": 8.7, "face's_protons_left_in_the_cell": {"O–H": 1}, "energy_of_adding_the_first_eV": {"r²SCAN+rVV10": -1.19, "rev-vdW-DF2": -1.1, "optB88-vdW": -1.34, "HSE06-D3(BJ)": -1.29, "ωB97M-V": -1.24, "spread": "0.24 eV (20%)"}, "notes_on_the_results": {"doubts": ["The layer that we call full hides 31% of the face, not counting the face's own groups, and has an opening 8.7 Å wide. One more molecule can be added, and only our criterion on its energy stops the layer there."]}}}, "precursor_on_a_full_layer": {"Cu(111)": "It wasn't calculated, since this layer isn't shown to stay at any of these temperatures, by any of the methods.", "SiOCH": {"cell": "1.45 nm², with 131 atoms in the slab and its layer, 1×1 k-points and a cutoff of 540 eV", "whole_molecule": {"held_by": "no bond or hydrogen bond, going by distances", "shortest_distances_Å": {"its H to the face's Si": 2.88}, "height_of_its_Ru_above_the_undisturbed_layer's_highest_heavy_atom_Å": -0.7, "bader_charge_of_the_bound_molecule_e": -0.01, "binding_energy_eV": {"r²SCAN+rVV10": -0.56, "rev-vdW-DF2": -0.5, "optB88-vdW": -0.77, "HSE06-D3(BJ)": -0.63, "ωB97M-V": -0.59, "spread": "0.27 eV (48%)"}, "vibrations": "estimated", "desorption": {"log10_rate_constant_per_second": {"r²SCAN+rVV10": [12.3, "at once", "at once"], "rev-vdW-DF2": ["at once", "at once", "at once"], "optB88-vdW": [9.7, 11.2, 12.2], "HSE06-D3(BJ)": [11.3, 12.5, "at once"], "ωB97M-V": [11.8, 13.0, "at once"]}}}, "fastest_reaction_by_r²SCAN+rVV10_at_250_C": {"equation": "Ru(tmm)(CO)₃ → Ru(tmm)(CO)₂* + CO", "sort": "loss of its CO to the gas", "lengths_at_its_top_Å": {"Ru–C, parting": 3.06, "Ru–O, forming": 2.88}, "barrier_eV": {"r²SCAN+rVV10": 1.97, "rev-vdW-DF2": 1.94, "optB88-vdW": 1.89, "HSE06-D3(BJ)": 1.95, "ωB97M-V": 1.74, "spread": "0.23 eV (12%)"}, "top_eV": {"r²SCAN+rVV10": 1.42, "rev-vdW-DF2": 1.45, "optB88-vdW": 1.12, "HSE06-D3(BJ)": 1.31, "ωB97M-V": 1.15, "spread": "0.33 eV (23%)"}, "reaction_energy_with_the_by_product_in_the_gas_eV": {"r²SCAN+rVV10": 1.43, "rev-vdW-DF2": 1.45, "optB88-vdW": 1.21, "HSE06-D3(BJ)": 1.34, "ωB97M-V": 1.09, "spread": "0.36 eV (25%)"}, "desorption_barrier_of_the_by_product_eV": {"r²SCAN+rVV10": 0.22, "rev-vdW-DF2": 0.22, "optB88-vdW": 0.34, "HSE06-D3(BJ)": 0.28, "ωB97M-V": 0.25, "spread": "0.12 eV (55%)"}, "vibrations": "estimated", "log10_prefactor_per_second_at_250_C": 13.3}, "log10_rate_of_the_fastest_reaction_per_site_per_second": {"r²SCAN+rVV10": [-14.6, -12.3], "rev-vdW-DF2": [-18.3, -14.9, -12.5], "optB88-vdW": [-14.4, -11.7, -9.9], "HSE06-D3(BJ)": [-16.7, -13.6, -11.4], "ωB97M-V": [-14.7, -12.0, -10.1]}, "other_reactions": [{"equation": "O–H* + Ru(tmm)(CO)₃ → O–Ru(CO)₃(tmm·H)*", "r²SCAN+rVV10": {"top_eV": 1.21}, "notes_on_the_results": {"doubts": ["At 250 °C its product mostly falls back."]}}, {"equation": "[C₅H₁₅N₂Si]* + Ru(tmm)(CO)₃ → [C₅H₁₅N₂Si]Ru(tmm)(CO)₂* + CO, where the inhibitor's group is in square brackets", "doubts": ["Some of these results are doubtful; see the notes after them."], "r²SCAN+rVV10": {"top_eV": 1.46, "reaction_energy_with_the_by_product_in_the_gas_eV": 0.77}, "notes_on_the_results": {"doubts": ["Its saddle wasn't followed down to the reactants and the products."]}}]}}, "precursor_on_a_layer_with_one_molecule_missing": {"Cu(111)": "It wasn't calculated, since this layer isn't shown to stay at any of these temperatures, by any of the methods.", "SiOCH": "The cell holds one molecule, so this is the clean surface."}, "comparison": {"about": "These are calculated steps on ideal slabs, and no forecast of whether or where a film grows, even where the methods agree. A rule that we built on such steps called 22 of 50 published cases of selective deposition rightly (44%), where always saying “no selectivity” gets 25. What follows comes from the same states as the rates above. The precursor's uptake is how often an empty site gains it for at least a second. Where the bound molecule stays that long, every collision is assumed to count, less any that a calculated saddle before that state turns back. Otherwise it's the collisions times the chance of its likeliest reaction that leaves its central atom there. It has a range where a product can fall back or carry that atom off, or where the whole molecule, if it ignored its neighbours, would fill most sites but leaves within a second, as the further step that uses that state up takes a second or no time. Where r²SCAN+rVV10 has a by-product leave within that second, its calculated exit is the further step, and gives no range. By our own criterion the inhibitor stays where a lone molecule takes the layer's form within 100 s at 100 Pa, and then can't return to the gas within a second. A form that loses an H to a metal, or an acidic one to a bare metallic nitride's N or a metal's adsorbed O (whose hop to the metal is assumed), stays instead unless it's over 0.2 eV uphill in free energy, with that H adsorbed or gone as H₂ at 0.1 Pa, and always where we lack the H's energy. The layer is then taken to be complete, unless heat removes one of its molecules, or takes one over the top of a scission on a metal (other than a β hydrogen's), within a second, which may only thin it, and the precursor then has no rate. Nor has it where a form that wouldn't last crosses such a top, or loses one of two fragments other than H, sooner than it returns to the gas. Otherwise, where no form stays the surface is taken to be clean, though a few molecules may still break there, and where only another form does, whose layer wasn't calculated, the precursor has no rate. A layer is full by our own cut-off on what a further molecule gains, and a missing molecule's site is as it was before the inhibitor came. Further bonds, cross-links and reactions of a molecule's leftover ligands are left out, and only a few sorts of loss were searched. A form that has given off a by-product is assumed not to return, though on a hydroxylated oxide it might, by taking a neighbouring OH's proton.", "the_inhibitor's_fate": {"Cu(111)": {"r²SCAN+rVV10": ["doesn't stay", "doesn't stay", "doesn't stay"], "rev-vdW-DF2": ["doesn't stay", "doesn't stay", "doesn't stay"], "optB88-vdW": ["doesn't stay", "doesn't stay", "doesn't stay"]}, "SiOCH": {"note": "These leave out its decomposition, which has no calculated rate.", "r²SCAN+rVV10": ["stays", "stays", "stays"], "rev-vdW-DF2": ["stays", "stays", "stays"], "optB88-vdW": ["stays", "stays", "stays"], "HSE06-D3(BJ)": ["stays", "stays", "stays"], "ωB97M-V": ["stays", "stays", "stays"]}}, "log10_of_the_precursor's_uptake_on_Cu(111)_over_that_on_SiOCH": {"without the inhibitor": {"r²SCAN+rVV10": [10.9, "8.8 to 10.2", "5.8 to 11.0"], "rev-vdW-DF2": [6.0, "2.7 to 7.3", "0.8 to 8.3"], "optB88-vdW": ["3.1 to 5.0", "0.7 to 5.3", "-1.4 to 6.6"], "spread": [7.8, 8.1, 7.2]}}, "at_250_C": {"the inhibitor": "By r²SCAN+rVV10, on Cu(111) the inhibitor doesn't stay, and on SiOCH it stays. On SiOCH one more molecule would still lower the free energy, by about 0.5 eV, so a real layer may be denser, and may block better. On SiOCH the layer that we call full hides only 31% of the face, not counting any groups of the face's own. On SiOCH each of its molecules keeps a reactive group on its Si, whose further reactions are left out. On SiOCH no rate is given for the layer's loss by heat or H₂.", "without the inhibitor": "By r²SCAN+rVV10, on Cu(111) the precursor is taken up by reacting (Ru(tmm)(CO)₃ → Ru(tmm)(CO)₂* + CO*), at very roughly 10^3 s⁻¹, or at about 10^4 s⁻¹ if the product of another path (Ru(tmm)(CO)₃ → Ru(CO)₃* + tmm*), which can fall back, is used up at once. On Cu(111) the top is approximate, so the rate is rough. On SiOCH the precursor is taken up by reacting (O–H* + Ru(tmm)(CO)₃ → O–Ru(CO)₃(tmm·H)*), at about 10^-6 s⁻¹. On SiOCH that reaction may have an easier way than the one that is given, so the rate may be too low. Its calculated uptake is at least tenfold faster on Cu(111) by r²SCAN+rVV10 and rev-vdW-DF2, but left undecided between the two by optB88-vdW."}}, "run_times": {"about": "Measured hours of all the calculations that this pair draws on, most of which other records share. A card is a GPU.", "programs": ["dft", "dft", "PET-MAD-S 1.6.0", "dft-python", "simple-dftd3 1.7"], "r²SCAN+rVV10": {"core_hours": 1381.4, "card_hours": 0.31}, "rev-vdW-DF2": {"core_hours": 109.05}, "optB88-vdW": {"core_hours": 104.9}, "HSE06-D3(BJ)": {"core_hours": 27.14, "card_hours": 0.05}, "ωB97M-V": {"core_hours": 143.1, "card_hours": 0.1}, "searches, and other runs": {"core_hours": 519.96, "card_hours": 0.17}}}